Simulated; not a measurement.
{"formula": "Hf2Co3Si4", "space_group": "Cmce", "property": "Bader charges", "method": {"name": "r²SCAN, with Bader's analysis of the density", "program": "our DFT code", "known_error": "In our tests on over 100 crystals, our DFT code's and VASP's mean charges of an element differed by 0.01 e in the median, and by about 0.3 e at most, in perchlorates, where our DFT code's match a calculation with all the electrons."}, "notes": ["Sites are numbered by element in the order of the structure's list, and are given only where an element's atoms differ by 0.05 e or more.", "A Bader charge is not an oxidation state: in a salt it's usually smaller, and in an alloy it also counts how the atoms share the space.", "Our own script averages the atoms' charges, and gives any maximum of the density on a bond between two like atoms of a non-metal or metalloid to those atoms.", "Electrons between the atoms, as in an electride, count as an atom's unless the density has a maximum there.", "The values leave out spin–orbit coupling.", "The remaining notes are on the crystal's structure and ground state.", "r²SCAN puts the magnetic metals Cr, Fe and Co too low in energy beside many of their compounds, so one that has been made can seem unstable, most of all where that element is among its competing phases."], "values": {"mean_charges_e": {"Hf": 1.61, "Co": -0.78, "Si": -0.22}, "charges_of_unlike_sites_e": {"Co1": -0.91, "Co2": -0.72, "Si1": -0.33, "Si2": -0.1}, "mean_basin_volumes_Å3": {"Hf": 12.7, "Co": 12.7, "Si": 13.4}}, "structure": {"cell": {"a": 5.142, "b": 13.562, "c": 6.727}, "sites": [["Hf", "8f", 0, 0.1056, 0.4003], ["Co", "4a", 0, 0, 0], ["Co", "8e", 0.25, 0.2686, 0.25], ["Si", "8e", 0.25, 0.4374, 0.25], ["Si", "8f", 0, 0.1801, 0.0196]], "relaxed_in": "r²SCAN", "starting_structure": "a calculated one from the Alexandria database"}, "ground_state": {"method": "r²SCAN", "program": "our DFT code", "energy_above_hull_meV_per_atom": 4, "magnetic_order": "none"}, "run_times": {"this_property": ["Our DFT code, r²SCAN single point with Bader charges (18 atoms, 420 k-points): 24 s on 16 vCPUs (AMD EPYC)."]}}